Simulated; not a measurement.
{"formula": "Cd2SnO4", "space_group": "Pbam", "property": "relaxed structure and ground state", "method": {"name": "RPBE", "program": "dft", "in_general": "The crystal is relaxed with density functional theory in a plane-wave PAW code, using RPBE, a GGA functional, with spin. DFT starts from a learned potential's guess (PET-MAD or PET-OMat) where that lies near the starting structure, and from the starting structure too where the guess goes far. A few collinear magnetic orders are tried wherever a moment survives, and the relaxation keeps the starting symmetry unless such an order lowers it. All this is at 0 K, for perfectly ordered crystals, without zero-point energy, spin–orbit coupling, a Hubbard U or long-range dispersion forces."}, "structure": {"cell": {"a": 5.703, "b": 10.241, "c": 3.27}, "sites": [["Cd", "4g", 0.0596, 0.3238, 0], ["Sn", "2b", 0, 0, 0.5], ["O", "4g", 0.235, 0.0389, 0], ["O", "4h", 0.1339, 0.8093, 0.5]], "relaxed_in": "RPBE", "starting_structure": "a measured one from the Crystallography Open Database", "before_relaxation": {"space_group": "Pbam", "cell": {"a": 5.546, "b": 9.888, "c": 3.193}, "sites": [["Cd", "4g", 0.058, 0.32, 0], ["Sn", "2b", 0, 0, 0.5], ["O", "4g", 0.21, 0.05, 0], ["O", "4h", 0.13, 0.81, 0.5]]}}, "values": {"volume_Å3_per_atom": 13.64, "density_g_per_cm3": 7.09, "formation_energy_eV_per_atom": -1.158, "band_gap_eV": 0.41, "least_direct_gap_eV": 0.41, "magnetic_order": "none"}, "measured": ["Measured at an unlisted temperature: a = 5.546 Å, b = 9.888 Å and c = 3.193 Å (Trömel, Zeitschrift für anorganische und allgemeine Chemie 371, 237, 1969; COD 1522049). The relaxed volume is 9.1% larger. In the measured cell, the relaxed fractional coordinates put every atom within 0.18 Å of its measured place."], "notes_on_the_results": {"notes": ["Relaxed Cd₂SnO₄: space group Pbam, 14 atoms in the primitive cell, 13.64 Å³ per atom, 7.09 g/cm³", "Neighbours: Cd has 6 O (1 at 2.32, 4 at 2.40 and 1 at 2.49 Å) [CdO₆ trigonal prism]. Sn has 6 O (2 at 2.10 and 4 at 2.15 Å) [SnO₆ octahedron, angles 81 to 99°]. O1 has 2 Sn at 2.15 Å and 2 Cd at 2.32 and 2.49 Å. O2 has 1 Sn at 2.10 Å and 4 Cd at 2.40 Å. The shortest Cd–Cd distance is 3.23 Å, Sn–Sn 3.27 Å and Cd–Sn 3.50 Å.", "DFT ends in this structure both from the starting structure and from a learned potential's guess.", "Formation energy: −1.158 eV per atom, from hcp Cd (space group P6_3/mmc), grey Sn (space group Fd-3m) and O₂ molecules.", "Magnetism: no moments survive from a start with parallel spins.", "Band gap (RPBE): 0.41 eV, direct, at Γ. The valence bands are as high at the zone-boundary point k = (0, 0, 0.5), to within 0.01 eV. Here k is in the reciprocal axes of the conventional cell."]}, "run_times": {"this_calculation": ["RPBE single point, 5 runs (14 atoms): from 11 s (210 k-points) to 29 s (60 k-points, spin-polarised) on 4 vCPUs, summing to 1.9 min.", "RPBE relaxation, 2 runs (14 atoms): 29 s (60 k-points, 6 steps) and 45 s (112 k-points, 7 steps) on 4 vCPUs (Intel Xeon).", "RPBE single point with band energies, 2 runs (14 atoms, 112 k-points): 13 s (bands at 12 k-points) and 40 s (bands at 121 k-points) on 4 vCPUs (Intel Xeon).", "Together these used 16 vCPU-minutes."]}}